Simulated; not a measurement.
{"formula": "Dy2Al", "space_group": "Pnma", "property": "Bader charges", "method": {"name": "r²SCAN, with Bader's analysis of the density", "program": "our DFT code", "known_error": "In our tests on ten compounds of lanthanides with 4f in the core, our DFT code's charge on the lanthanide was 0.03 to 0.08 e higher than VASP's, and no other element's differed by more."}, "notes": ["Sites are numbered by element in the order of the structure's list, and are given only where an element's atoms differ by 0.05 e or more.", "A Bader charge is not an oxidation state: in a salt it's usually smaller, and in an alloy it also counts how the atoms share the space.", "Our own script averages the atoms' charges, and gives any maximum of the density on a bond between two like atoms of a non-metal or metalloid to those atoms.", "Electrons between the atoms, as in an electride, count as an atom's unless the density has a maximum there.", "The remaining notes are on the crystal's structure and ground state.", "Dy is calculated as trivalent, with its 4f electrons held in the core, so their moment and levels are left out. Its PAW file is pslibrary's, regenerated with an added f projector that was set by agreement with VASP."], "caution": "The crystal's structure or ground state is in some doubt; see the notes after the results.", "structure": {"cell": {"a": 6.536, "b": 5.088, "c": 9.417}, "sites": [["Dy", "4c", 0.0255, 0.25, 0.2091], ["Dy", "4c", 0.1909, 0.25, 0.5737], ["Al", "4c", 0.2109, 0.25, 0.8972]], "relaxed_in": "r²SCAN", "starting_structure": "a calculated one from the Materials Project"}, "values": {"mean_charges_e": {"Dy": 0.99, "Al": -1.98}, "charges_of_unlike_sites_e": {"Dy1": 0.93, "Dy2": 1.05}, "mean_basin_volumes_Å3": {"Dy": 21.8, "Al": 34.7}}, "ground_state": {"method": "r²SCAN", "program": "our DFT code", "energy_above_hull_meV_per_atom": 0, "magnetic_order_without_4f_moments": "none"}, "notes_on_the_results": {"notes": ["The remaining notes are on the crystal's structure and ground state.", "Learned potentials relaxed some other structures of this formula and put them higher, and DFT didn't calculate them, so one may still be lower."]}, "run_times": {"this_property": ["Our DFT code, r²SCAN single point with Bader charges (12 atoms, 280 k-points): 13 s on 16 vCPUs (AMD EPYC)."]}}